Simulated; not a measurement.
{"formula": "CuAlCl4", "space_group": "P-42c", "property": "lattice thermal conductivity", "of": {"temperature_K": 600}, "method": {"name": "the phonons' Boltzmann equation with three-phonon, four-phonon and isotope scattering, and wave-like tunnelling between branches, on forces from r²SCAN", "program": "The DFT code, phono3py 4.13 and FourPhonon 1.3, with our own scripts for the force constants", "known_error": "In our tests near 300 K, some in PBEsol, crystals that were too anharmonic for this method or had imaginary modes came out at 0.3 to 4 times the measured value."}, "notes": ["The crystal is taken as perfectly ordered, and any mixing of its elements on one kind of site, as in a solid solution, would usually lower the conductivity, and greatly if their masses differ widely.", "Wavevectors q are in the reciprocal axes of the conventional cell.", "The remaining notes are on the crystal's structure and ground state.", "r²SCAN puts Cu's and Ag's filled d levels too high, so such a compound's gap is typically 1 to 2 eV too narrow, and can close."], "caution": "Some of these results are doubtful; see the notes after them.", "structure": {"cell": {"a": 5.432, "c": 10.016}, "sites": [["Cu", "2e", 0, 0, 0], ["Al", "2b", 0.5, 0, 0.25], ["Cl", "8n", 0.2329, 0.2711, 0.6278]], "relaxed_in": "r²SCAN", "starting_structure": "a calculated one from the Materials Project"}, "values": {"conductivity_W_per_m_K": null}, "ground_state": {"method": "r²SCAN", "program": "dft", "energy_above_hull_meV_per_atom": 0, "magnetic_order": "none"}, "notes_on_the_results": {"notes": ["The conductivity isn't settled, since in displacements as large as thermal motion's at 600 K the cubic forces are 31.5% of the harmonic ones, and we trust force constants of the lattice at rest only up to 30%. The fitted force constants give no imaginary phonon.", "Its phonons' widths are on average 22.4% of their frequencies, counting none as over 100%, where we trust this perturbation theory only up to 8%. Without four-phonon scattering, whose calculated rates are unsure once they are so high, the mean width would be 7.1%. The solution itself came to 0.41 W/(m K), as a mean over directions. That and the figures below may be far off, and count as no values. In our tests, crystals that were too anharmonic mostly came out at 0.4 to 0.9 times their measured conductivities, but CuI at 4 times. The force constants were fitted to the forces in 118 randomly displaced supercells, with Born charges found by perturbation theory with r²SCAN.", "By direction, the solution came to 0.37 W/(m K) in the plane of a and b, and 0.50 along c.", "The heat capacity is 1.63 MJ/(m³ K). In displacements as large as classical thermal motion's, the cubic forces are 31% of the harmonic ones. The strongest bonds set that figure, which says little of a loosely held atom. Over all the modes, most of which carry little heat, the phonons' widths are on average 22.4% of their frequencies, and would be 7.1% without four-phonon scattering. Four-phonon collisions make 36% of the scattering of those that carry the heat.", "Half of the heat is carried by phonons below 25 cm⁻¹, and nine tenths below 48, in a spectrum that reaches 510 and whose widest gap runs from 345 to 466. Half is carried by free paths of over 6.3 nm, in modes that hold 0.40% of the heat capacity. Half is carried by phonons that are faster than 1.6 km/s, and half by those that live longer than 3.1 ps. These medians follow whichever modes still carry the heat, so more scattering can raise them.", "By frequency, in steps of 10 cm⁻¹ from zero, the shares of the heat are 8, 32, 22, 20, 8, 3, 1 and 1%, with 4% above 80. By branch, counted from the lowest at each wavevector, the first 6 carry 30, 25, 33, 2, 3 and 1%, and the other 30 together 6%.", "These are the 8 modes with the largest shares of the heat on this mesh of 847 wavevectors, each with its number of equivalent wavevectors, its frequency, speed and lifetime, and their joint share: branch 3 at q = (0, 0, 1/7), ×2, 16 cm⁻¹, 3.3 km/s, 19 ps, 6.0%; branch 3 at q = (1/11, 0, 0), ×4, 16 cm⁻¹, 2.7 km/s, 10 ps, 5.5%; branch 3 at q = (1/11, 0, 1/7), ×8, 25 cm⁻¹, 3.2 km/s, 4.0 ps, 4.8%; branch 1 at q = (1/11, 0, 1/7), ×8, 10 cm⁻¹, 1.3 km/s, 17 ps, 3.4%; branch 2 at q = (1/11, 0, 0), ×4, 12 cm⁻¹, 2.1 km/s, 9.1 ps, 2.9%; branch 2 at q = (1/11, 0, 1/7), ×8, 14 cm⁻¹, 1.9 km/s, 6.6 ps, 2.9%; branch 1 at q = (1/11, 1/11, 1/7), ×8, 12 cm⁻¹, 1.6 km/s, 9.5 ps, 2.6%; branch 3 at q = (1/11, 1/11, 1/7), ×8, 31 cm⁻¹, 3.0 km/s, 2.6 ps, 2.5%. The modes nearest Γ also stand for the longer waves that the mesh misses, so their shares, and those of the lowest frequencies, depend on the mesh. The four-phonon rates are sampled at random, so the lifetime and share of a mode that is scattered mostly that way can be far off.", "It would be 47% higher without four-phonon scattering, the same with one isotope of each element, and the same by relaxation times, which treat every collision as resisting the flow. Tunnelling between modes gives 56% of it, or 0.23 W/(m K), which is left out of the shares of the heat above. Our own correction for the longest sound waves, which phono3py's mesh samples poorly, gives 7% of the conductivity. In grains of 100 nm, whose walls scatter every phonon, it is 0.39 W/(m K), or 95% as much. That includes 0.23 W/(m K) of tunnelling, which was calculated again with the walls' scattering added to the modes' widths. Of the heat in those grains, tunnelling aside, half is carried below 25 cm⁻¹ and nine tenths below 50, and the lowest three branches carry 87%. With tunnelling, the conductivity within such a grain is 0.36 W/(m K) along a, 0.36 along b and 0.47 along c. Tunnelling isn't calculated again for the mean values without four-phonon scattering and with one isotope of each element, but is held at 0.23 W/(m K).", "By the fitted force constants, the lowest optical mode at Γ is 53 cm⁻¹, moving the atoms mostly perpendicular to c, with 64% of its kinetic energy on Cu and 33% on Cl; and the lowest mode of the waves that double the cell, at Z, is 29 cm⁻¹, moving the atoms mostly perpendicular to c, with 54% of its kinetic energy on Cl and 37% on Cu. Under 40 cm⁻¹ the fit can be off by tens of cm⁻¹, and can hide a weak instability. A mode can be low because its atoms are heavy, so these shares needn't show which atom is held most loosely.", "At 600 K its phonons are strongly damped. Heat then also shifts their frequencies, which is left out, and can change the value by a third or more.", "A separate calculation of its harmonic spectrum, by frozen waves, found no imaginary mode at its own wavevectors."]}, "run_times": {"this_property": ["Drawing of randomly displaced supercells: 2 s on 4 vCPUs (Intel Xeon).", "r²SCAN single point, 72 runs: from 12 s (36 atoms, 4 k-points) to 26 s (48 atoms, 4 k-points) on 4 vCPUs (AMD EPYC), summing to 24 min.", "r²SCAN single point, 50 runs: from 7 s (60 atoms, 4 k-points) to 19 s (60 atoms, 2×2×2 k-mesh) on 16 vCPUs (AMD EPYC), summing to 9.8 min.", "r²SCAN DFPT permittivity and Born charges with their ground state (12 atoms, 36 k-points, further k-points of its own for the field's response): 15 s on 16 vCPUs (AMD EPYC).", "phono3py and FourPhonon, phonon Boltzmann transport with three-phonon scattering and randomly sampled four-phonon processes, after a fit of force constants to given forces (12 atoms, 847 three-phonon q-points): 3.5 min on 16 vCPUs (Intel Xeon).", "Together these used 5.2 vCPU-hours."]}}